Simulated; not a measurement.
{"formula": "Ti4InBi", "space_group": "Cmmm", "property": "relaxed structure and formation energy", "method": {"name": "r²SCAN", "program": "our DFT code", "known_error": "On alloys and other crystals with few anions or none in our tests, it missed measured formation enthalpies by 0.05 eV per atom and volumes by 1.5% on average. Its competing phases and elements may have used any of our builds. Put on one zero, their energies agreed within 0.13 meV per atom in nine of ten, but about one magnetic run in fifty ended in another state."}, "notes": ["A learned potential took the relaxation's first steps, and DFT finished it. No distortion of lower symmetry was looked for, except any that an order of spins or orbitals brings, so the crystal may be unstable against one.", "The values with spin–orbit coupling rest on a further run, with no atom moved and the spins started along c. All the others leave it out. In our tests on six compounds, our DFT code and VASP differed by 0.01 eV per atom on average in the coupling's effect on the formation energy.", "The hull is built from a list of measured and predicted phases of these elements, in the same method. Most of those were relaxed by a learned potential and then loosely by DFT, which in a few left the potential's cell as it was.", "In our tests the cohesive energies of 22 transition metals missed by 0.4 eV per atom on average, and a compound carries its elements' errors in proportion.", "Without spin–orbit coupling, which lowers free atoms of Tl, Pb, Bi and Po, the cohesive energy is too high.", "The states at the Fermi level are averaged over about 0.1 eV.", "A label such as Ti1 counts that element's sites, in the structure's order.", "The formation energy is relative to ω-Ti (lower in r²SCAN than its usual form), tetragonal In and rhombohedral Bi.", "Our list of phases has no other structure of this formula, so none was compared."], "caution": "Some of these results are doubtful; see the notes after them.", "structure": {"cell": {"a": 4.989, "b": 9.339, "c": 4.883}, "sites": [["Ti", "4i", 0, 0.3244, 0], ["Ti", "4j", 0, 0.1719, 0.5], ["In", "2a", 0, 0, 0], ["Bi", "2c", 0.5, 0, 0.5]], "relaxed_in": "r²SCAN", "before_relaxation": {"source": "a calculated one from the Open Quantum Materials Database", "space_group": "Cmmm", "cell": {"a": 4.943, "b": 9.262, "c": 4.934}, "sites": [["Ti", "4i", 0, 0.3234, 0], ["Ti", "4j", 0, 0.1733, 0.5], ["In", "2a", 0, 0, 0], ["Bi", "2c", 0.5, 0, 0.5]]}}, "values": {"formation_energy_eV_per_atom": -0.181, "energy_above_hull_meV_per_atom": 57, "cohesive_energy_eV_per_atom": 4.08, "band_gap_eV": 0.0, "states_at_fermi_level_per_eV_per_atom": 0.78, "unenhanced_sommerfeld_coefficient_mJ_per_K2_per_mol_of_atoms": 1.83, "density_g_per_cm3": 7.52, "volume_Å3_per_atom": 18.96, "magnetic_order": "antiferromagnetic", "kind_of_order_is_decided_in_this_method": false, "net_moment_μB_per_formula_unit": 0.0, "formation_energy_with_spin_orbit_eV_per_atom": -0.163, "band_gap_with_spin_orbit_eV": 0.0, "states_at_fermi_level_with_spin_orbit_per_eV_per_atom": 0.77, "dimensions_of_bonding": 3, "is_polar": false, "nearest_neighbours_Å": {"Ti–Ti": 2.83, "Ti–In": 2.92, "Ti–Bi": 2.94}, "neighbours": {"Ti1": "9 Ti (4 at 2.83 to 2.85 and 5 at 3.28 to 3.49 Å), 2 Bi at 2.94 Å and 3 In (2 at 2.99 and 1 at 3.03 Å)", "Ti2": "9 Ti at 2.83 to 3.49 Å, 2 In at 2.92 Å and 3 Bi (2 at 2.97 and 1 at 3.06 Å)", "In": "10 Ti (4 at 2.92, 4 at 2.99 and 2 at 3.03 Å) and 4 Bi at 3.49 Å", "Bi": "10 Ti (4 at 2.94, 4 at 2.97 and 2 at 3.06 Å) and 4 In at 3.49 Å"}, "lowest_mixture_of_other_formulas": [{"formula": "Ti2Bi", "space_group": "I4/mmm", "share_of_atoms": 0.5, "formation_energy_eV_per_atom": -0.248, "structure_is_from": "the Materials Project"}, {"formula": "Ti2In", "space_group": "I4/mmm", "share_of_atoms": 0.5, "formation_energy_eV_per_atom": -0.227, "structure_is_from": "OQMD"}], "energy_above_that_mixture_meV_per_atom": 57}, "notes_on_the_results": {"notes": ["The magnetic order is undecided, since the lowest states are too close to rank with confidence. DFT often gives a metal weak moments that the real one lacks, so this one's may not be real."]}, "run_times": {"relaxation_and_ground_state": ["The learned potential PET-MAD, first guess at the structure, which DFT may not use (6 atoms): 11 s on 4 vCPUs (AMD EPYC).", "Our DFT code, r²SCAN single point, 9 runs (6 atoms): from 7 s (448 k-points, light settings) to 61 s (800 k-points, spin-polarised) on 4 vCPUs (AMD EPYC), summing to 4.3 min.", "Our DFT code, r²SCAN single point, 14 runs (spin-polarised): from 14 s (12 atoms, 224 k-points, light settings) to 90 s (24 atoms, 128 k-points, light settings) on 16 vCPUs (AMD EPYC), summing to 7.2 min.", "Our DFT code, r²SCAN relaxation (6 atoms, 320 k-points, spin-polarised, 6 steps): 82 s on 16 vCPUs (AMD EPYC).", "Our DFT code, r²SCAN relaxation, 5 runs (spin-polarised): from 16 s (6 atoms, 320 k-points, 5 steps) to 79 s (24 atoms, 80 k-points, 5 steps) on 16 vCPUs (AMD EPYC), summing to 2.6 min.", "Our DFT code, r²SCAN single point with band energies (6 atoms, 864 k-points, bands at 312 k-points, spin-polarised): 26 s on 16 vCPUs (AMD EPYC).", "Our DFT code, r²SCAN single point with density of states (6 atoms, 162 k-points, 1,296-point k-mesh for the density of states, spin-polarised): 15 s on 16 vCPUs (AMD EPYC).", "Our DFT code, r²SCAN+SOC single point with density of states (6 atoms, 162 k-points, 1,296-point k-mesh for the density of states): 32 s on 16 vCPUs (AMD EPYC).", "Together these used 3.6 vCPU-hours."]}}